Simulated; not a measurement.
{"formula": "Ba3HfTi2O9", "space_group": "P-3m1", "property": "phonon spectrum", "method": {"name": "harmonic phonons by finite displacements in r²SCAN", "program": "Our DFT code for the forces and phonopy 4.13 for the interpolation, with our own scripts for the force constants and sums", "known_error": "In our tests of r²SCAN, 11 of 136 crystals with a measured structure had an imaginary mode, and in 7 crystals whose lowest mode was at 20i to 73i cm⁻¹, VASP's lay within 9 cm⁻¹ of it."}, "notes": ["The force constants are from frozen waves at 4 distinct wavevectors, on a superlattice that is at least 11 Å across.", "The LO–TO splitting is from Born charges and ε∞ found by perturbation theory in our DFT code with r²SCAN.", "The zone's boundary is listed only where a wave doubles the cell.", "The dispersion's lines are in the reciprocal axes of the conventional cell, and run from Γ up to the wave that doubles the primitive cell. A point with * is interpolated, which is least sure for the lowest branches, and can make a real mode imaginary. At ζ = 0 the longitudinal modes have their shift for that direction.", "A negative frequency is an imaginary one.", "The values leave out spin–orbit coupling.", "The remaining notes are on the crystal's structure and ground state.", "The gap in r²SCAN is typically 20 to 30% too narrow, by our tests."], "caution": "Some of these results are doubtful; see the notes after them.", "structure": {"cell": {"a": 5.73, "c": 7.025}, "sites": [["Ba", "1a", 0, 0, 0], ["Ba", "2d", "1/3", "2/3", 0.3279], ["Hf", "1b", 0, 0, 0.5], ["Ti", "2d", "1/3", "2/3", 0.8366], ["O", "3e", 0.5, 0, 0], ["O", "6i", 0.1712, 0.8288, 0.6729]], "relaxed_in": "r²SCAN", "starting_structure": "a calculated one from the Alexandria database"}, "values": {"has_imaginary_modes": true, "most_imaginary_frequency_cm-1": -111, "most_imaginary_at": "Γ", "highest_frequency_cm-1": 783, "optical_frequencies_at_gamma_cm-1": [-111, -111, 36, 104, 113, 113, 114, 116, 116, 148, 148, 154, 198, 198, 199, 199, 200, 201, 248, 248, 269, 274, 274, 275, 333, 346, 346, 394, 394, 397, 397, 421, 421, 445, 458, 477, 485, 485, 495, 495, 732, 778], "frequencies_at_zone_boundary_cm-1": {"L": [-55, 69, 97, 98, 99, 100, 102, 104, 106, 111, 147, 151, 170, 190, 194, 205, 206, 218, 222, 228, 237, 254, 274, 278, 301, 310, 314, 327, 343, 362, 376, 381, 394, 433, 434, 438, 457, 462, 462, 480, 505, 507, 689, 719, 755], "A": [56, 56, 73, 73, 110, 110, 116, 116, 128, 128, 130, 150, 158, 158, 160, 161, 161, 200, 200, 215, 221, 221, 244, 265, 321, 321, 325, 325, 340, 358, 358, 419, 419, 419, 424, 424, 462, 480, 480, 480, 499, 499, 673, 717, 783], "M": [64, 83, 85, 89, 94, 100, 102, 103, 104, 109, 127, 150, 176, 184, 204, 208, 222, 229, 235, 240, 255, 257, 262, 264, 301, 323, 330, 333, 346, 357, 365, 379, 407, 413, 427, 462, 464, 465, 469, 470, 496, 500, 707, 720, 749]}, "dispersion_cm-1": {"(ζ, 0, 0)": {"ζ = 0": [-111, 0, 0, 0, 36, 105, 113, 113, 114, 116, 116, 143, 148, 154, 198, 198, 199, 199, 200, 201, 248, 248, 269, 274, 274, 275, 333, 346, 346, 389, 394, 394, 397, 411, 421, 445, 455, 458, 477, 485, 495, 495, 673, 732, 778], "ζ = 1/4*": [-45, 53, 73, 97, 99, 101, 107, 108, 112, 117, 135, 151, 157, 172, 188, 190, 206, 215, 217, 229, 231, 241, 253, 269, 294, 301, 328, 342, 343, 373, 384, 392, 406, 416, 420, 455, 458, 471, 479, 479, 480, 498, 686, 729, 765], "ζ = 1/2": [64, 83, 85, 89, 94, 100, 102, 103, 104, 109, 127, 150, 176, 184, 204, 208, 222, 229, 235, 240, 255, 257, 262, 264, 301, 323, 330, 333, 346, 357, 365, 379, 407, 413, 427, 462, 464, 465, 469, 470, 496, 500, 707, 720, 749]}, "(ζ, ζ, 0)": {"ζ = 0": [-111, 0, 0, 0, 36, 105, 113, 113, 114, 116, 116, 143, 148, 154, 198, 198, 199, 199, 200, 201, 248, 248, 269, 274, 274, 275, 333, 346, 346, 389, 394, 394, 397, 411, 421, 445, 455, 458, 477, 485, 495, 495, 673, 732, 778], "ζ = 1/3*": [52, 85, 85, 90, 90, 95, 108, 108, 109, 112, 112, 115, 203, 209, 209, 211, 228, 228, 253, 253, 256, 263, 272, 272, 311, 312, 327, 327, 341, 341, 377, 377, 385, 431, 435, 435, 463, 466, 466, 489, 491, 491, 717, 717, 744], "ζ = 1/2": [64, 83, 85, 89, 94, 100, 102, 103, 104, 109, 127, 150, 176, 184, 204, 208, 222, 229, 235, 240, 255, 257, 262, 264, 301, 323, 330, 333, 346, 357, 365, 379, 407, 413, 427, 462, 464, 465, 469, 470, 496, 500, 707, 720, 749]}, "(0, 0, ζ)": {"ζ = 0": [-111, -111, 0, 0, 0, 105, 110, 113, 113, 116, 116, 147, 148, 148, 198, 198, 199, 199, 200, 201, 248, 248, 263, 274, 274, 275, 333, 346, 346, 394, 394, 397, 397, 421, 421, 434, 458, 461, 485, 485, 495, 495, 661, 739, 778], "ζ = 1/4*": [-60, -60, 50, 50, 78, 101, 101, 104, 120, 125, 125, 145, 152, 152, 173, 176, 176, 204, 204, 229, 238, 238, 244, 271, 288, 288, 337, 348, 348, 367, 367, 414, 414, 422, 422, 426, 456, 474, 482, 482, 497, 497, 666, 728, 781], "ζ = 1/2": [56, 56, 73, 73, 110, 110, 116, 116, 128, 128, 130, 150, 158, 158, 160, 161, 161, 200, 200, 215, 221, 221, 244, 265, 321, 321, 325, 325, 340, 358, 358, 419, 419, 419, 424, 424, 462, 480, 480, 480, 499, 499, 673, 717, 783]}}, "density_of_states": {"bin_width_cm-1": 40, "percent_of_modes": [1, 3, 18, 5, 6, 12, 8, 6, 7, 5, 7, 9, 6, 0, 0, 0, 0, 3, 2, 1], "percent_imaginary": 0.7}, "mean_frequency_cm-1": null, "zero_point_energy_meV_per_atom": null, "vibrational_entropy_J_per_K_mol_atoms": null, "isochoric_heat_capacity_J_per_K_mol_atoms": null}, "ground_state": {"method": "r²SCAN", "program": "our DFT code", "energy_above_hull_meV_per_atom": 8, "magnetic_order": "none"}, "notes_on_the_results": {"notes": ["There are imaginary modes at 2 of the 4 wavevectors that were calculated. The lowest calculated mode is 111i cm⁻¹ at Γ. It has 63% of its kinetic energy on O and 31% on Ti, and moves the atoms mostly perpendicular to c. O moves furthest. So the crystal would distort at 0 K, unless zero-point motion prevents it. Heat can make such a structure stable, which harmonic phonons can't show.", "The optical frequencies at Γ are without the shift of the longitudinal modes, which takes none above the highest.", "The sums over the modes don't count as values, since they need every mode to be real. With every imaginary mode, which is 0.7% of all, taken as a real one of the same size, the sums over the zone give a mean frequency of 296 cm⁻¹, a zero-point energy of 55.1 meV per atom, and at 298 K an entropy of 23.6 and a heat capacity of 20.5 J/(K·mol of atoms). The lowest gap in the spectrum runs from 507 to 661 cm⁻¹."]}, "run_times": {"this_property": ["Our DFT code, r²SCAN single point (15 atoms, 144 k-points): 17 s on 4 vCPUs (AMD EPYC).", "Our DFT code, r²SCAN single point, 52 runs: from 12 s (15 atoms, 144 k-points) to 32 s (30 atoms, 72 k-points) on 16 vCPUs (AMD EPYC), summing to 20 min.", "Our DFT code, r²SCAN DFPT permittivity and Born charges with their ground state (15 atoms, 100 k-points, further k-points of its own for the field's response): 20 s on 16 vCPUs (AMD EPYC).", "phonopy, phonon spectrum and thermal properties from given force constants (15 atoms): 5 s on 4 vCPUs (AMD EPYC).", "phonopy, phonon density of states from given force constants (15 atoms): 3 s on 4 vCPUs (AMD EPYC).", "phonopy, phonon dispersion from given force constants (15 atoms): 2 s on 4 vCPUs (AMD EPYC).", "Together these used 5.4 vCPU-hours."]}}